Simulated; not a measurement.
{"case": "Se in place of Ge or Si at the interface of Si₀.₅Ge₀.₅ on Si(001)", "method": "The results below are calculated by density functional theory, and not measured. Each follows the name of its functional. The learned potential PET-MAD relaxed 226 starting structures. From its lowest and displacements of the best, r²SCAN in our DFT code (PAW, 500 eV, Gaussian smearing of 0.1 eV) relaxed 23 to 0.02 eV/Å on a shifted 3×3 k-mesh, and gave the listed sites' values on 7×7. The cell keeps the clean superlattice's size. HSE06, also in our DFT code, ran on the whole cell at r²SCAN's structures. Its value is its difference from r²SCAN on 3×3, added to r²SCAN's. Taking that on 2×2 instead moves the energies and shifts that are given by up to 0.01 eV. Band edges are the bulk crystal's in the same functional, placed in the cell by the potential at its atoms. For the lower density, only each region's lowest site, and any undistorted rival of a distorted one, were relaxed again by r²SCAN in a wider cell, with spin where they had it and values on 4×4. The meshes leave a change of under about 0.03 eV between the densities unresolved. A site has spin only where a moment is given. Nothing has spin–orbit coupling.", "check_against_measurements": "Eight partition energies, of B, P and As between Si or Ge and SiGe and of Be and Zn at junctions on GaAs and InP, were compared with values worked out from measured concentrations, after scaling to the measured alloy where that differed. r²SCAN had the preferred side right in all eight and missed them by 0.05 eV (root mean square), and HSE06 by 0.07 eV, against 0.12 eV for guessing no preference. Arsenic was tested only against Ge, and the values on Si are means over two ordered alloys, of which that with 25% Ge gave P no preference. No measurement tested the segregation energies to the interface itself, the shifts, the offsets, any interstitial, any other dopant or host, or any other sort of junction.", "numerical_checks": "In 13 cases at such junctions, r²SCAN single points in VASP came within 0.02 eV of our DFT code's for one segregation energy each and any shift, and a finer k-mesh moved those by up to 0.02 eV. A longer search found no lower site for that energy. In eight more, with Li, Na, Cu, Br, Tl, Pb, Sc and Cd, r²SCAN in VASP came within 0.03 eV.", "limits": "This is one ordered interface at 0 K, with one dopant atom in each cell. It has no steps, dislocations, vacancies, clusters or second phases, which can dominate a real sample, and nothing tests whether so much of the dopant would dissolve.", "interface": "Calculated figures here are r²SCAN's, unless another method is named. The cell is a coherent (001) superlattice of 27 Å of Si and 28 Å of Si₀.₅Ge₀.₅, in the diamond structure, at r²SCAN's lattice constant of Si (a = 5.444 Å). The Si₀.₅Ge₀.₅ is compressed by 1.9% in the plane. The Si₀.₅Ge₀.₅ is an ordered stand-in for the random alloy, in which every atom has two Ge and two Si neighbours. The atoms and the period were relaxed in r²SCAN from the ideal lattice's sites. No intermixed or stepped interface was tried, and there are no dislocations.", "definitions": "The segregation energy is that of the cell with Se on the lowest site found at the interface, less that with it on the lowest found in one side's interior, both in place of Ge or Si. It is negative where the dopant prefers the interface, which reaches from about 3.6 Å under the boundary to 2.8 Å over it. The boundary is the height at which Si, below, meets Si₀.₅Ge₀.₅. The energies in sites count from that lowest site at the interface. Every cell is neutral and has one dopant, so in an interior too the dopants form a sheet. Its carriers can pass to the other side, 1 to 2 nm away, so that reference isn't a bulk crystal's at a set Fermi level. The shift is the rise that the dopant gives to the bands of Si₀.₅Ge₀.₅ against those of Si, from the electrostatic potential at each side's deep atoms, followed along its slope to the boundary. Only one of the cell's two interfaces is doped. An offset is the edge of Si₀.₅Ge₀.₅ less that of Si. Se was also tried as an interstitial, with DFT only where the potential put that near the lowest. Sites that replace different atoms are compared at the chemical potentials that the crystals Si and SiGe set.", "warnings": ["The alloy is one ordered arrangement. In r²SCAN two such alloys on Si departed from a steady trend with Ge by about 0.1 eV in the conduction offset and 0.06 eV in donors' energies, so smaller values needn't have a random alloy's sign.", "Some of these results are doubtful; see the notes after them."], "dopant_density_in_1e14_per_cm2": 1.69, "segregation_energy_eV": {"from the interior of Si": {"r2SCAN": -0.01, "HSE06": -0.02}, "from the interior of Si₀.₅Ge₀.₅": {"r2SCAN": -0.05, "HSE06": -0.05}}, "band_offset_shift_eV": {"r2SCAN": null, "HSE06": null}, "lowest_site_at_the_interface": {"relaxed_in": "r2SCAN", "place": "the second atomic layer of Si₀.₅Ge₀.₅", "sort": "in place of Ge", "height_over_the_boundary_A": 2.1, "neighbours": "2 Si at 2.51 to 2.52 Å and 2 Ge at 2.63 to 2.65 Å", "replaces_atom": 85}, "partition_energy_eV": {"inside Si₀.₅Ge₀.₅ less inside Si": {"r2SCAN": 0.04, "HSE06": 0.02}}, "band_offsets_eV": {"r2SCAN": {"clean": {"valence": 0.33, "conduction": 0.1}}, "HSE06": {"clean": {"valence": 0.38, "conduction": 0.08}}}, "at_a_lower_density_in_r2SCAN": {"dopant_density_in_1e14_per_cm2": 0.84, "segregation_energy_eV": {"from the interior of Si": 0.0, "from the interior of Si₀.₅Ge₀.₅": -0.05}, "band_offset_shift_eV": null, "neighbours_at_the_interface": "2 Si at 2.51 to 2.52 Å and 2 Ge at 2.62 to 2.64 Å"}, "sites": [{"relaxed_in": "r2SCAN", "place": "the interior of Si", "sort": "in place of Si", "height_over_the_boundary_A": -14.3, "neighbours": "4 Si at 2.55 to 2.56 Å", "replaces_atom": 37, "counts_as_the_interface": false, "energy_eV": {"r2SCAN": 0.01, "HSE06": 0.02}}, {"relaxed_in": "r2SCAN", "place": "the sixth atomic layer of Si", "sort": "in place of Si", "height_over_the_boundary_A": -7.5, "neighbours": "4 Si at 2.55 to 2.56 Å", "replaces_atom": 57, "counts_as_the_interface": false, "energy_eV": {"r2SCAN": 0.01}}, {"relaxed_in": "r2SCAN", "place": "the third atomic layer of Si", "sort": "in place of Si", "height_over_the_boundary_A": -3.4, "neighbours": "4 Si at 2.55 to 2.57 Å", "replaces_atom": 69, "counts_as_the_interface": true, "energy_eV": {"r2SCAN": 0.02}, "band_offset_shift_eV": {"r2SCAN": null}}, {"relaxed_in": "r2SCAN", "place": "the first atomic layer of Si", "sort": "in place of Si", "height_over_the_boundary_A": -0.7, "neighbours": "3 Si at 2.52 to 2.56 Å and 1 Ge at 2.68 Å", "replaces_atom": 77, "counts_as_the_interface": true, "energy_eV": {"r2SCAN": 0.01, "HSE06": 0.02}, "band_offset_shift_eV": {"r2SCAN": null, "HSE06": null}}, {"relaxed_in": "r2SCAN", "place": "the first atomic layer of Si₀.₅Ge₀.₅", "sort": "in place of Ge", "height_over_the_boundary_A": 0.7, "neighbours": "3 Si at 2.53 to 2.54 Å and 1 Ge at 2.66 Å", "replaces_atom": 81, "counts_as_the_interface": true, "energy_eV": {"r2SCAN": 0.03}, "band_offset_shift_eV": {"r2SCAN": null}}, {"relaxed_in": "r2SCAN", "place": "the second atomic layer of Si₀.₅Ge₀.₅", "sort": "in place of Ge", "height_over_the_boundary_A": 2.1, "neighbours": "2 Si at 2.51 to 2.52 Å and 2 Ge at 2.63 to 2.65 Å", "replaces_atom": 85, "counts_as_the_interface": true, "energy_eV": {"r2SCAN": 0.0, "HSE06": 0.0}, "band_offset_shift_eV": {"r2SCAN": null, "HSE06": null}}, {"relaxed_in": "r2SCAN", "place": "the interior of Si₀.₅Ge₀.₅", "sort": "in place of Si", "height_over_the_boundary_A": 13.3, "neighbours": "2 Si at 2.52 to 2.53 Å and 2 Ge at 2.63 to 2.64 Å", "replaces_atom": 119, "counts_as_the_interface": false, "energy_eV": {"r2SCAN": 0.14}}, {"relaxed_in": "r2SCAN", "place": "the interior of Si₀.₅Ge₀.₅", "sort": "in place of Ge", "height_over_the_boundary_A": 13.3, "neighbours": "2 Si at 2.52 to 2.53 Å and 2 Ge at 2.63 to 2.64 Å", "replaces_atom": 117, "counts_as_the_interface": false, "energy_eV": {"r2SCAN": 0.05, "HSE06": 0.05}}], "change_in_an_electrons_potential_energy": {"about": "In r²SCAN, with the dopant on that lowest site: the median over the other atoms in slices of 4 Å, against the deep atoms of Si.", "height_over_the_boundary_A": [-26, -22, -18, -14, -10, -6, -2, 2, 6, 11, 14, 18, 22, 26], "eV": [-0.01, 0.0, 0.01, 0.01, -0.01, -0.05, -0.17, -0.35, -0.24, -0.14, -0.09, -0.07, -0.04, -0.02]}, "why_null": ["For r²SCAN's shift, HSE06's shift, the lower density's shift and a shift in sites: the doped cell has a partly filled band or bent bands, so that the shift depends on where it's read."], "structures": {"about": "Cartesian positions in Å, both relaxed in r²SCAN. The doped one has the lowest site at the interface, and began from PET-MAD's relaxed structure. Atoms count from 1.", "cell": [[7.6995, 0.0, 0.0], [0.0, 7.6995, 0.0], [0.0, 0.0, 55.3415]], "boundary_z": 27.25, "clean": ["Si 0.008 -0.029 0.707", "Si 3.858 3.821 0.707", "Si 3.843 0.025 0.694", "Si -0.007 3.874 0.694", "Si 1.928 0.006 2.065", "Si 5.778 3.856 2.066", "Si 5.772 -0.008 2.053", "Si 1.922 3.841 2.052", "Si 1.918 1.927 3.427", "Si 5.767 5.777 3.427", "Si 1.932 5.771 3.414", "Si 5.782 1.921 3.414", "Si 3.852 1.925 4.776", "Si 0.003 5.775 4.775", "Si 3.846 5.772 4.788", "Si -0.003 1.922 4.788", "Si 0.001 -0.004 6.144", "Si 3.850 3.846 6.144", "Si 3.849 0.001 6.142", "Si -0.001 3.851 6.142", "Si 1.925 0.000 7.505", "Si 5.775 3.850 7.505", "Si 5.774 -0.003 7.503", "Si 1.924 3.847 7.503", "Si 1.923 1.924 8.866", "Si 5.773 5.774 8.866", "Si 1.926 5.773 8.864", "Si 5.775 1.923 8.864", "Si 3.850 1.924 10.226", "Si 0.000 5.773 10.226", "Si 3.849 5.773 10.227", "Si -0.001 1.924 10.227", "Si -0.001 -0.002 11.588", "Si 3.850 3.848 11.588", "Si 3.849 -0.001 11.588", "Si 0.000 3.849 11.588", "Si 1.924 -0.001 12.949", "Si 5.774 3.849 12.949", "Si 5.774 -0.001 12.949", "Si 1.925 3.848 12.949", "Si 1.925 1.923 14.311", "Si 5.774 5.773 14.311", "Si 1.924 5.774 14.310", "Si 5.774 1.924 14.310", "Si 3.849 1.923 15.672", "Si 0.000 5.773 15.672", "Si 3.849 5.774 15.672", "Si 0.000 1.924 15.672", "Si -0.001 -0.001 17.032", "Si 3.849 3.849 17.032", "Si 3.850 -0.002 17.034", "Si 0.000 3.848 17.034", "Si 1.923 -0.001 18.394", "Si 5.773 3.849 18.393", "Si 5.775 0.000 18.395", "Si 1.925 3.849 18.395", "Si 1.925 1.923 19.755", "Si 5.775 5.773 19.755", "Si 1.924 5.775 19.757", "Si 5.774 1.925 19.757", "Si 3.849 1.922 21.118", "Si -0.001 5.772 21.118", "Si 3.851 5.778 21.116", "Si 0.001 1.928 21.116", "Si -0.003 0.002 22.472", "Si 3.847 3.852 22.472", "Si 3.852 -0.001 22.485", "Si 0.003 3.849 22.485", "Si 1.917 -0.001 23.833", "Si 5.768 3.848 23.833", "Si 5.782 0.004 23.846", "Si 1.932 3.854 23.846", "Si 1.929 1.919 25.195", "Si 5.779 5.769 25.195", "Si 1.922 5.784 25.208", "Si 5.772 1.934 25.208", "Si 3.844 1.901 26.567", "Si -0.007 5.751 26.567", "Si 3.858 5.804 26.553", "Si 0.008 1.955 26.553", "Ge -0.032 0.011 27.934", "Ge 3.818 3.860 27.934", "Si 3.875 -0.005 27.949", "Si 0.025 3.845 27.950", "Ge 1.940 -0.030 29.343", "Ge 5.789 3.819 29.343", "Si 5.756 0.026 29.358", "Si 1.906 3.877 29.358", "Ge 1.954 1.942 30.748", "Ge 5.804 5.792 30.748", "Si 1.897 5.758 30.763", "Si 5.746 1.907 30.763", "Si 3.866 1.905 32.169", "Si 0.016 5.754 32.169", "Ge 3.832 5.799 32.154", "Ge -0.018 1.949 32.154", "Ge -0.024 -0.017 33.567", "Ge 3.826 3.833 33.566", "Si 3.870 0.018 33.569", "Si 0.020 3.867 33.569", "Ge 1.945 -0.023 34.973", "Ge 5.794 3.827 34.972", "Si 5.754 0.022 34.976", "Si 1.905 3.871 34.975", "Ge 1.948 1.946 36.379", "Ge 5.797 5.796 36.379", "Si 1.903 5.756 36.381", "Si 5.753 1.907 36.381", "Si 3.869 1.906 37.788", "Si 0.018 5.756 37.787", "Ge 3.828 5.797 37.785", "Ge -0.021 1.948 37.785", "Ge -0.023 -0.020 39.192", "Ge 3.827 3.830 39.192", "Si 3.869 0.020 39.192", "Si 0.019 3.870 39.192", "Ge 1.945 -0.021 40.598", "Ge 5.796 3.829 40.598", "Si 5.754 0.021 40.598", "Si 1.904 3.871 40.598", "Ge 1.945 1.948 42.004", "Ge 5.796 5.797 42.004", "Si 1.904 5.756 42.004", "Si 5.754 1.906 42.004", "Si 3.869 1.907 43.410", "Si 0.019 5.756 43.410", "Ge 3.827 5.797 43.410", "Ge -0.023 1.947 43.411", "Ge -0.022 -0.021 44.818", "Ge 3.828 3.829 44.817", "Si 3.868 0.021 44.815", "Si 0.018 3.871 44.815", "Ge 1.948 -0.020 46.224", "Ge 5.796 3.830 46.224", "Si 5.752 0.021 46.221", "Si 1.903 3.870 46.221", "Ge 1.945 1.949 47.629", "Ge 5.793 5.799 47.630", "Si 1.904 5.755 47.627", "Si 5.754 1.905 47.627", "Si 3.870 1.909 49.033", "Si 0.019 5.759 49.032", "Ge 3.825 5.792 49.036", "Ge -0.024 1.943 49.036", "Ge -0.018 -0.023 50.448", "Ge 3.832 3.826 50.448", "Si 3.865 0.022 50.433", "Si 0.016 3.872 50.433", "Ge 1.954 -0.016 51.854", "Ge 5.804 3.833 51.854", "Si 5.746 0.018 51.839", "Si 1.897 3.869 51.839", "Ge 1.939 1.957 53.259", "Ge 5.790 5.806 53.259", "Si 1.906 5.749 53.245", "Si 5.756 1.899 53.244", "Si 3.875 1.930 54.652", "Si 0.025 5.780 54.653", "Ge 3.818 5.765 54.668", "Ge -0.032 1.915 54.668"], "doped": ["Si 0.002 0.003 0.696", "Si 3.852 3.853 0.696", "Si 3.837 0.057 0.682", "Si -0.013 3.907 0.682", "Si 1.922 0.039 2.052", "Si 5.772 3.889 2.052", "Si 5.766 0.024 2.039", "Si 1.916 3.873 2.039", "Si 1.911 1.959 3.412", "Si 5.760 5.809 3.412", "Si 1.925 5.803 3.399", "Si 5.775 1.953 3.399", "Si 3.846 1.958 4.758", "Si -0.004 5.807 4.758", "Si 3.840 5.805 4.771", "Si -0.010 1.955 4.771", "Si -0.007 0.029 6.125", "Si 3.843 3.878 6.125", "Si 3.841 0.034 6.123", "Si -0.009 3.884 6.123", "Si 1.918 0.033 7.484", "Si 5.767 3.883 7.484", "Si 5.766 0.031 7.482", "Si 1.917 3.881 7.482", "Si 1.916 1.957 8.843", "Si 5.765 5.807 8.844", "Si 1.918 5.807 8.841", "Si 5.768 1.957 8.842", "Si 3.842 1.958 10.201", "Si -0.008 5.808 10.201", "Si 3.841 5.808 10.203", "Si -0.009 1.957 10.203", "Si -0.008 0.032 11.561", "Si 3.841 3.882 11.561", "Si 3.841 0.033 11.561", "Si -0.008 3.883 11.561", "Si 1.916 0.033 12.921", "Si 5.766 3.883 12.919", "Si 5.766 0.033 12.920", "Si 1.916 3.883 12.921", "Si 1.916 1.958 14.281", "Si 5.765 5.807 14.278", "Si 1.916 5.808 14.281", "Si 5.766 1.959 14.279", "Si 3.842 1.959 15.639", "Si -0.011 5.807 15.638", "Si 3.842 5.808 15.639", "Si -0.010 1.960 15.639", "Si -0.012 0.034 16.995", "Si 3.841 3.884 16.999", "Si 3.843 0.034 16.997", "Si -0.009 3.884 17.000", "Si 1.914 0.034 18.349", "Si 5.765 3.884 18.361", "Si 5.767 0.035 18.361", "Si 1.917 3.885 18.359", "Si 1.916 1.954 19.711", "Si 5.767 5.809 19.721", "Si 1.916 5.814 19.713", "Si 5.766 1.960 19.722", "Si 3.835 1.954 21.075", "Si -0.005 5.810 21.078", "Si 3.838 5.816 21.075", "Si -0.003 1.961 21.075", "Si -0.008 0.037 22.435", "Si 3.829 3.885 22.420", "Si 3.844 0.035 22.447", "Si 0.003 3.885 22.436", "Si 1.911 0.034 23.799", "Si 5.757 3.882 23.756", "Si 5.775 0.039 23.806", "Si 1.925 3.888 23.809", "Si 1.926 1.953 25.163", "Si 5.769 5.791 25.132", "Si 1.920 5.818 25.174", "Si 5.765 1.980 25.149", "Si 3.851 1.945 26.522", "Si -0.024 5.756 26.507", "Si 3.864 5.828 26.508", "Si -0.008 2.007 26.501", "Ge -0.213 0.036 27.795", "Ge 3.826 3.894 27.897", "Si 4.002 0.030 27.850", "Si 0.009 3.877 27.917", "Se 1.956 -0.005 29.325", "Ge 5.785 3.857 29.325", "Si 5.744 0.060 29.385", "Si 1.904 3.926 29.297", "Ge 1.956 2.143 30.847", "Ge 5.806 5.816 30.749", "Si 1.904 5.682 30.817", "Si 5.744 1.957 30.758", "Si 3.890 1.955 32.191", "Si 0.011 5.779 32.172", "Ge 3.846 5.828 32.165", "Ge -0.045 1.992 32.175", "Ge -0.023 0.013 33.567", "Ge 3.844 3.875 33.597", "Si 3.869 0.054 33.571", "Si 0.013 3.908 33.589", "Ge 1.945 0.013 34.976", "Ge 5.804 3.872 35.015", "Si 5.754 0.059 34.978", "Si 1.906 3.907 34.981", "Ge 1.946 1.981 36.384", "Ge 5.797 5.847 36.400", "Si 1.903 5.792 36.385", "Si 5.754 1.937 36.393", "Si 3.867 1.938 37.793", "Si 0.023 5.797 37.797", "Ge 3.823 5.837 37.795", "Ge -0.021 1.979 37.793", "Ge -0.018 0.016 39.205", "Ge 3.826 3.864 39.195", "Si 3.865 0.057 39.202", "Si 0.019 3.906 39.195", "Ge 1.947 0.016 40.611", "Ge 5.795 3.864 40.600", "Si 5.753 0.055 40.603", "Si 1.903 3.905 40.601", "Ge 1.945 1.986 42.011", "Ge 5.794 5.831 42.007", "Si 1.904 5.788 42.009", "Si 5.753 1.941 42.007", "Si 3.869 1.942 43.413", "Si 0.018 5.789 43.412", "Ge 3.826 5.829 43.413", "Ge -0.025 1.981 43.413", "Ge -0.024 0.012 44.818", "Ge 3.827 3.862 44.820", "Si 3.866 0.055 44.815", "Si 0.016 3.905 44.817", "Ge 1.945 0.013 46.222", "Ge 5.795 3.863 46.225", "Si 5.750 0.053 46.220", "Si 1.901 3.903 46.220", "Ge 1.941 1.982 47.628", "Ge 5.791 5.833 47.628", "Si 1.902 5.787 47.625", "Si 5.752 1.937 47.625", "Si 3.867 1.941 49.029", "Si 0.017 5.792 49.029", "Ge 3.822 5.825 49.033", "Ge -0.027 1.975 49.033", "Ge -0.022 0.009 50.444", "Ge 3.828 3.859 50.443", "Si 3.861 0.054 50.428", "Si 0.012 3.904 50.428", "Ge 1.950 0.016 51.848", "Ge 5.800 3.866 51.847", "Si 5.742 0.050 51.832", "Si 1.892 3.900 51.832", "Ge 1.935 1.989 53.251", "Ge 5.785 5.838 53.251", "Si 1.901 5.781 53.236", "Si 5.751 1.931 53.236", "Si 3.870 1.963 54.643", "Si 0.021 5.813 54.643", "Ge 3.813 5.797 54.658", "Ge -0.037 1.947 54.658"]}, "notes_on_the_results": {"warnings": ["A form of the main sites' sort that r²SCAN puts up to 0.3 eV lower was set aside, in which an atom beside Se bonds to one beside its copy in the next cell. Where such forms were tried in a wider cell of bulk-like Si, they didn't survive."]}, "run_times": ["r²SCAN relaxation in our DFT code, 28 runs (160 to 320 atoms): 76 to 398 s each on 16 vCPUs (AMD EPYC).", "search of the dopant's sites with the learned potential PET-MAD (160 atoms): 314 s on 16 vCPUs (Intel Xeon).", "r²SCAN single point in our DFT code, 29 runs (2 to 160 atoms): 4 to 422 s each on 16 vCPUs (AMD EPYC).", "HSE06 single point in our DFT code, 5 runs (160 atoms): 185 to 271 s each on 32 vCPUs (AMD EPYC).", "HSE06 single point in our DFT code, 7 runs (2 to 160 atoms): 7 to 276 s each on 16 vCPUs (AMD EPYC).", "r²SCAN single point in our DFT code, 4 runs (320 atoms): 284 to 514 s each on 32 vCPUs (AMD EPYC).", "r²SCAN band edges of a bulk crystal in our DFT code, 4 runs (2 to 8 atoms): 4 to 14 s each on 16 vCPUs (AMD EPYC).", "HSE06 band edges of a bulk crystal in our DFT code, 2 runs (2 to 8 atoms): 6 to 22 s each on 16 vCPUs (AMD EPYC)."]}